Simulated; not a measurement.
{"material": "Ni₃Sn₄ on GaAs(001)", "family": "metallic compounds on III–V and II–VI semiconductors", "design": {"semiconductor": "GaAs", "face": "(001)", "contact": "Ni3Sn4"}, "name": "Ni₃Sn₄ on GaAs(001)", "semiconductor": "GaAs", "semiconductor_face": "(001)", "contact": "Ni3Sn4", "contact_structure": "relaxed from COD 2106093", "contact_space_group": "C2/m", "spin": "none, so any magnetic order is left out", "terminating_element": null, "segregated_element": null, "method": "Periodic cells of alternating semiconductor and contact, each with two interfaces and its own orientation of the contact, which takes the strain. The learned potential PET-MAD chose each cell's endings and arrangement. Our DFT code then relaxed all but the semiconductor's middle in r²SCAN (PAW, 480 eV). A barrier joins r²SCAN's Fermi level to the bulk's HSE06 band edges through the electrostatic potential in that middle, with spin–orbit coupling in the valence edge. It and the interface energy are means of the cell's two interfaces. The interface energy is against the bulk semiconductor and the strained contact, whose strain energy is the learned potential's, at the chemical potentials given, which are in the middle of any range that is left free, and against the pure element for any added atoms. That with no reservoir has each cell at the potentials that favour it least, of those that the two crystals allow. A relaxation has settled once its forces are under 0.12 eV/Å and the next step promises under 0.03 eV, or once they are under 0.35 eV/Å and two steps have gained under 0.03 eV.", "check_against_measurements": {"summary": "This method failed its comparison with measurements on such contacts. Against 47 published barriers of cleanly laid contacts on III–V crystals, nearly all pure metals and two on an antimony-covered face, it was 0.30 eV off (root mean square), and 0.19 eV too low on average. The difference between two contacts on one crystal was 0.22 eV off, which is worse than the 0.17 eV of predicting none, though the difference between two semiconductors under one metal did beat that. These compounds, the ordered alloys and interface energies are unchecked. So these values are this method's, and aren't known to be a real contact's.", "properties": {}}, "notes": ["arsenic's chemical potential is against its layers as r²SCAN relaxed them, which lie much further apart than in grey arsenic", "every interface is clean and at 0 K; the search lets the outer 3 to 4 Å of each crystal mix, which for a reactive metal can take up most or all of the contact, as that may be only 11 Å thick", "the search is short and can miss the lowest arrangement, and the barriers have no image lowering or band bending", "the k-mesh is shifted to leave out the zone's centre, so states at a band's very edge aren't sampled; a negative barrier means that the Fermi level lies in the band, and its size is rough", "VASP supplied the band edges' small steps from the k-mesh to the true extrema, and the spin–orbit shift"], "caution": "Some of these results are doubtful; see the notes after them.", "electron_barrier_eV": 0.68, "hole_barrier_eV": 0.55, "hse06_band_gap_eV": 1.23, "interface_energy_J_per_m2": 0.84, "interface_energy_with_no_reservoir_J_per_m2": 1.0, "values_are": "means over the cells", "cells_without_a_result": 0, "barrier_standard_error_eV": 0.07, "barrier_standard_error_is": "from the 0.14 eV by which such a contact's cells usually scatter", "chemical_potentials_against_the_elements_eV": {"Ga": -0.45, "As": -0.45, "Ni": -0.29, "Sn": -0.21}, "cells": [{"contact_face": "(001)", "contact_strains_percent": [-1.1, -1.2], "area_angstrom2": 96.5, "formula": "As48Ga45Ni36Sn48", "electron_barrier_eV": 0.71, "hole_barrier_eV": 0.51, "interface_energy_J_per_m2": 0.8, "k_mesh": [4, 2, 1], "largest_force_eV_per_angstrom": 0.024, "relaxation_settled": true, "thickest_mixed_layer_angstrom": 0.0, "contact_atoms": 84, "contact_atoms_over_3.6_angstrom_from_the_semiconductors": 63, "structure_from_the_learned_potential": {"lattice_angstrom": [[8.019, 0.0, 0.0], [0.0, 12.029, 0.0], [0.001, -1.456, 38.13]], "species": ["Sn", "Sn", "Sn", "Sn", "Sn", "Sn", "Sn", "Sn", "Ni", "Ni", "Ni", "Ni", "Sn", "Sn", "Sn", "Sn", "Ni", "Ni", "Ni", "Sn", "Sn", "Ni", "Sn", "Sn", "As", "As", "As", "As", "As", "As", "Ga", "Ga", "Ga", "Ga", "Ga", "Ga", "As", "As", "As", "As", "As", "As", "Ga", "Ga", "Ga", "Ga", "Ga", "Ga", "As", "As", "As", "As", "As", "As", "Ga", "Ga", "Ga", "Ga", "Ga", "Ga", "As", "As", "As", "As", "As", "As", "Ga", "Ga", "Ga", "Ga", "Ga", "Ga", "As", "As", "As", "As", "As", "As", "Ga", "Ga", "Ga", "Ga", "Ga", "Ga", "As", "As", "As", "As", "As", "As", "Ga", "Ga", "Ga", "Ga", "Ga", "Ga", "As", "As", "As", "As", "As", "As", "Ga", "Ga", "Ga", "Ga", "Ga", "Ga", "As", "As", "As", "As", "As", "As", "Ga", "Ga", "Ga", "Ni", "Ni", "Sn", "Sn", "Sn", "Sn", "Ni", "Ni", "Sn", "Sn", "Sn", "Sn", "Ni", "Ni", "Ni", "Ni", "Sn", "Sn", "Sn", "Sn", "Sn", "Sn", "Sn", "Sn", "Ni", "Ni", "Ni", "Ni", "Ni", "Ni", "Ni", "Ni", "Sn", "Sn", "Sn", "Sn", "Sn", "Sn", "Sn", "Sn", "Ni", "Ni", "Ni", "Ni", "Sn", "Sn", "Sn", "Sn", "Sn", "Sn", "Sn", "Sn", "Ni", "Ni", "Ni", "Ni", "Ni", "Ni", "Ni", "Ni"], "cartesian_positions_angstrom": [[2.004, 4.368, -16.751], [6.016, 4.368, -16.752], [0.001, 10.396, -16.688], [4.011, 10.4, -16.688], [5.998, 7.652, -16.23], [2.021, 7.652, -16.229], [4.01, 1.58, -16.148], [0.001, 1.58, -16.148], [4.01, 3.917, -15.194], [0.001, 3.921, -15.193], [6.016, 9.931, -15.071], [2.006, 9.931, -15.071], [0.0, 6.237, -14.259], [2.005, 0.239, -14.186], [6.016, 0.239, -14.186], [4.008, 6.178, -14.114], [6.013, 7.748, -13.673], [2.009, 7.748, -13.67], [4.011, 1.858, -13.56], [2.003, 3.525, -13.567], [6.021, 3.523, -13.568], [0.002, 1.852, -13.556], [4.012, 9.404, -13.504], [0.003, 9.411, -13.498], [6.104, 5.949, -12.212], [1.906, 5.951, -12.205], [4.011, 1.256, -11.347], [0.001, 1.257, -11.337], [4.013, 10.747, -11.164], [0.004, 10.742, -11.147], [2.013, 1.796, -9.923], [6.006, 1.795, -9.923], [5.272, 6.006, -9.9], [2.75, 6.007, -9.901], [6.007, 10.179, -9.816], [2.018, 10.179, -9.816], [2.033, 3.955, -8.677], [5.992, 3.954, -8.677], [5.992, 8.025, -8.63], [2.03, 8.024, -8.63], [6.017, 0.011, -8.281], [2.007, 0.012, -8.281], [0.001, 4.022, -7.223], [0.001, 7.989, -7.189], [4.012, 3.953, -7.167], [4.011, 8.055, -7.134], [4.012, 0.011, -6.929], [0.002, 0.011, -6.926], [4.01, 2.043, -5.627], [4.01, 6.001, -5.736], [4.01, 9.992, -5.632], [8.02, 2.073, -5.662], [8.02, 6.001, -5.733], [8.02, 9.965, -5.665], [6.015, 10.024, -4.253], [6.015, 2.005, -4.253], [6.015, 6.015, -4.253], [2.005, 10.024, -4.253], [2.005, 2.005, -4.253], [2.005, 6.015, -4.253], [6.015, 0.0, -2.835], [6.015, 4.01, -2.835], [6.015, 8.019, -2.835], [2.005, 12.029, -2.835], [2.005, 4.01, -2.835], [2.005, 8.019, -2.835], [0.0, 8.019, -1.418], [0.0, 0.0, -1.418], [0.0, 4.01, -1.418], [4.01, 8.019, -1.418], [4.01, 0.0, -1.418], [4.01, 4.01, -1.418], [0.0, 10.024, 0.0], [0.0, 2.005, 0.0], [0.0, 6.015, 0.0], [4.01, 10.024, 0.0], [4.01, 2.005, 0.0], [4.01, 6.015, 0.0], [2.005, 6.015, 1.418], [2.005, 10.024, 1.418], [2.005, 2.005, 1.418], [6.015, 6.015, 1.418], [6.015, 10.024, 1.418], [6.015, 2.005, 1.418], [2.005, 8.019, 2.835], [2.005, 12.029, 2.835], [2.005, 4.01, 2.835], [6.015, 8.019, 2.835], [6.015, 12.029, 2.835], [6.015, 4.01, 2.835], [4.01, 4.01, 4.253], [4.01, 8.019, 4.253], [4.01, 0.0, 4.253], [8.019, 4.01, 4.253], [8.019, 8.019, 4.253], [8.019, 0.0, 4.253], [4.007, 6.079, 5.754], [4.008, 9.976, 5.777], [4.01, 1.986, 5.658], [8.016, 6.025, 5.63], [8.019, 10.023, 5.663], [8.02, 1.996, 5.597], [6.062, 2.014, 7.022], [1.958, 2.012, 7.022], [6.085, 6.146, 7.122], [1.926, 6.146, 7.122], [1.941, 9.94, 7.18], [6.076, 9.943, 7.179], [6.044, 4.039, 8.35], [1.968, 4.038, 8.349], [6.206, 12.034, 8.49], [1.795, 12.031, 8.49], [1.346, 8.023, 8.728], [6.666, 8.024, 8.727], [4.0, 0.804, 9.172], [4.004, 3.75, 9.671], [8.014, 3.796, 9.778], [1.945, 7.92, 11.025], [6.064, 7.92, 11.026], [4.007, 6.244, 11.067], [-0.003, 6.179, 11.16], [6.112, 0.394, 11.203], [1.907, 0.393, 11.205], [4.008, 1.965, 11.254], [-0.001, 2.08, 11.434], [4.005, 9.502, 11.587], [8.013, 9.534, 11.724], [5.976, 3.518, 11.967], [2.038, 3.518, 11.968], [4.012, 11.809, 12.65], [-0.0, 11.84, 12.77], [2.029, 5.865, 12.775], [5.986, 5.865, 12.776], [2.021, 8.202, 13.647], [5.995, 8.202, 13.648], [4.008, 2.086, 13.854], [-0.003, 2.119, 13.935], [-0.002, 5.408, 14.336], [2.025, 11.368, 14.327], [5.993, 11.367, 14.327], [4.008, 5.399, 14.344], [6.008, 3.706, 14.59], [-0.0, 9.688, 14.467], [2.008, 3.706, 14.59], [4.009, 9.691, 14.433], [6.009, 9.34, 16.134], [-0.001, 3.318, 16.214], [2.009, 9.34, 16.134], [4.008, 3.305, 16.19], [6.007, 1.587, 16.322], [0.0, 7.632, 16.249], [2.01, 1.586, 16.321], [4.01, 7.632, 16.255], [6.011, 4.86, 16.938], [-0.0, 10.854, 16.906], [2.006, 4.86, 16.938], [4.009, 10.852, 16.906], [6.016, 7.175, 17.852], [-0.0, 1.128, 17.884], [2.003, 7.175, 17.853], [4.009, 1.128, 17.89], [6.016, 9.471, 18.815], [-0.0, 3.45, 18.824], [2.004, 9.471, 18.815], [4.009, 3.452, 18.83], [6.016, 0.672, 19.464], [-0.0, 6.716, 19.439], [2.004, 0.672, 19.464], [4.009, 6.718, 19.437], [6.003, 4.993, 19.581], [0.001, 10.987, 19.578], [2.016, 4.993, 19.582], [4.011, 10.989, 19.579], [6.016, 10.616, 21.227], [0.001, 4.611, 21.186], [2.006, 10.616, 21.227], [4.011, 4.599, 21.258]]}, "structure_relaxed_in_r2scan": {"lattice_angstrom": [[8.019, 0.0, 0.0], [0.0, 12.029, 0.0], [-0.001, -1.405, 38.128]], "species": ["Sn", "Sn", "Sn", "Sn", "Sn", "Sn", "Sn", "Sn", "Ni", "Ni", "Ni", "Ni", "Sn", "Sn", "Sn", "Sn", "Ni", "Ni", "Ni", "Sn", "Sn", "Ni", "Sn", "Sn", "As", "As", "As", "As", "As", "As", "Ga", "Ga", "Ga", "Ga", "Ga", "Ga", "As", "As", "As", "As", "As", "As", "Ga", "Ga", "Ga", "Ga", "Ga", "Ga", "As", "As", "As", "As", "As", "As", "Ga", "Ga", "Ga", "Ga", "Ga", "Ga", "As", "As", "As", "As", "As", "As", "Ga", "Ga", "Ga", "Ga", "Ga", "Ga", "As", "As", "As", "As", "As", "As", "Ga", "Ga", "Ga", "Ga", "Ga", "Ga", "As", "As", "As", "As", "As", "As", "Ga", "Ga", "Ga", "Ga", "Ga", "Ga", "As", "As", "As", "As", "As", "As", "Ga", "Ga", "Ga", "Ga", "Ga", "Ga", "As", "As", "As", "As", "As", "As", "Ga", "Ga", "Ga", "Ni", "Ni", "Sn", "Sn", "Sn", "Sn", "Ni", "Ni", "Sn", "Sn", "Sn", "Sn", "Ni", "Ni", "Ni", "Ni", "Sn", "Sn", "Sn", "Sn", "Sn", "Sn", "Sn", "Sn", "Ni", "Ni", "Ni", "Ni", "Ni", "Ni", "Ni", "Ni", "Sn", "Sn", "Sn", "Sn", "Sn", "Sn", "Sn", "Sn", "Ni", "Ni", "Ni", "Ni", "Sn", "Sn", "Sn", "Sn", "Sn", "Sn", "Sn", "Sn", "Ni", "Ni", "Ni", "Ni", "Ni", "Ni", "Ni", "Ni"], "cartesian_positions_angstrom": [[2.005, 4.347, -16.751], [6.016, 4.347, -16.751], [0.001, 10.377, -16.69], [4.011, 10.392, -16.693], [5.992, 7.638, -16.237], [2.028, 7.639, -16.237], [4.011, 1.549, -16.141], [0.001, 1.55, -16.134], [4.011, 3.894, -15.208], [0.001, 3.901, -15.204], [6.012, 9.915, -15.08], [2.01, 9.915, -15.08], [0.001, 6.223, -14.28], [2.007, 0.231, -14.19], [6.014, 0.231, -14.19], [4.01, 6.171, -14.126], [6.019, 7.765, -13.683], [2.003, 7.764, -13.682], [4.011, 1.874, -13.558], [2.001, 3.512, -13.56], [6.021, 3.511, -13.56], [0.001, 1.866, -13.551], [4.011, 9.426, -13.495], [0.001, 9.428, -13.491], [6.1, 5.949, -12.222], [1.918, 5.949, -12.221], [4.011, 1.28, -11.333], [0.001, 1.286, -11.322], [4.011, 10.756, -11.166], [0.001, 10.759, -11.16], [2.015, 1.815, -9.924], [6.006, 1.814, -9.924], [5.262, 6.027, -9.89], [2.758, 6.027, -9.891], [6.009, 10.177, -9.829], [2.013, 10.177, -9.829], [2.027, 3.968, -8.67], [5.994, 3.968, -8.671], [5.998, 8.037, -8.613], [2.023, 8.037, -8.613], [6.018, 0.017, -8.286], [2.003, 0.017, -8.286], [0.001, 4.024, -7.225], [0.001, 7.994, -7.179], [4.011, 3.952, -7.17], [4.011, 8.062, -7.13], [4.011, 0.011, -6.944], [0.001, 0.012, -6.932], [4.01, 2.043, -5.629], [4.01, 6.002, -5.734], [4.01, 10.0, -5.63], [8.02, 2.078, -5.662], [8.02, 6.0, -5.728], [8.02, 9.968, -5.662], [6.015, 10.024, -4.253], [6.015, 2.005, -4.253], [6.015, 6.015, -4.253], [2.005, 10.024, -4.253], [2.005, 2.005, -4.253], [2.005, 6.015, -4.253], [6.015, 0.0, -2.835], [6.015, 4.01, -2.835], [6.015, 8.019, -2.835], [2.005, 12.029, -2.835], [2.005, 4.01, -2.835], [2.005, 8.019, -2.835], [0.0, 8.019, -1.418], [0.0, 0.0, -1.418], [0.0, 4.01, -1.418], [4.01, 8.019, -1.418], [4.01, 0.0, -1.418], [4.01, 4.01, -1.418], [0.0, 10.024, 0.0], [0.0, 2.005, 0.0], [0.0, 6.015, 0.0], [4.01, 10.024, 0.0], [4.01, 2.005, 0.0], [4.01, 6.015, 0.0], [2.005, 6.015, 1.418], [2.005, 10.024, 1.418], [2.005, 2.005, 1.418], [6.015, 6.015, 1.418], [6.015, 10.024, 1.418], [6.015, 2.005, 1.418], [2.005, 8.019, 2.835], [2.005, 12.029, 2.835], [2.005, 4.01, 2.835], [6.015, 8.019, 2.835], [6.015, 12.029, 2.835], [6.015, 4.01, 2.835], [4.01, 4.01, 4.253], [4.01, 8.019, 4.253], [4.01, 0.0, 4.253], [8.019, 4.01, 4.253], [8.019, 8.019, 4.253], [8.019, 0.0, 4.253], [4.009, 6.074, 5.742], [4.009, 9.979, 5.775], [4.009, 1.984, 5.661], [8.018, 6.02, 5.621], [8.019, 10.022, 5.663], [8.019, 1.996, 5.598], [6.062, 1.99, 7.027], [1.956, 1.99, 7.027], [6.088, 6.147, 7.117], [1.928, 6.147, 7.117], [1.94, 9.918, 7.184], [6.078, 9.918, 7.184], [6.048, 4.027, 8.338], [1.969, 4.027, 8.338], [6.213, 12.015, 8.498], [1.8, 12.015, 8.498], [1.339, 8.004, 8.712], [6.68, 8.004, 8.712], [4.006, 0.772, 9.203], [4.008, 3.752, 9.676], [8.018, 3.802, 9.788], [1.951, 7.909, 11.035], [6.066, 7.909, 11.035], [4.009, 6.268, 11.062], [-0.001, 6.19, 11.161], [6.104, 0.396, 11.22], [1.914, 0.396, 11.22], [4.009, 1.967, 11.253], [-0.001, 2.071, 11.431], [4.008, 9.506, 11.586], [8.018, 9.544, 11.717], [5.977, 3.517, 11.972], [2.041, 3.517, 11.972], [4.009, 11.817, 12.664], [-0.001, 11.86, 12.783], [2.027, 5.866, 12.784], [5.99, 5.866, 12.783], [2.019, 8.216, 13.634], [5.999, 8.216, 13.634], [4.009, 2.096, 13.844], [-0.001, 2.135, 13.932], [-0.001, 5.404, 14.319], [2.021, 11.368, 14.336], [5.997, 11.368, 14.336], [4.009, 5.4, 14.327], [6.01, 3.73, 14.591], [-0.001, 9.718, 14.47], [2.008, 3.73, 14.591], [4.009, 9.717, 14.446], [6.01, 9.315, 16.158], [-0.001, 3.296, 16.231], [2.009, 9.315, 16.158], [4.009, 3.285, 16.194], [6.01, 1.59, 16.316], [-0.0, 7.622, 16.226], [2.009, 1.59, 16.316], [4.01, 7.622, 16.224], [6.013, 4.863, 16.935], [0.0, 10.849, 16.907], [2.005, 4.863, 16.935], [4.01, 10.848, 16.91], [6.016, 7.179, 17.859], [-0.0, 1.133, 17.898], [2.003, 7.179, 17.859], [4.01, 1.14, 17.892], [6.013, 9.493, 18.814], [-0.0, 3.468, 18.823], [2.007, 9.493, 18.814], [4.01, 3.475, 18.828], [6.013, 0.695, 19.474], [-0.0, 6.74, 19.465], [2.006, 0.695, 19.474], [4.01, 6.738, 19.448], [6.005, 5.038, 19.585], [-0.0, 11.028, 19.569], [2.014, 5.038, 19.585], [4.01, 11.033, 19.567], [6.017, 10.629, 21.216], [-0.0, 4.613, 21.182], [2.002, 10.629, 21.216], [4.009, 4.612, 21.259]]}}, {"contact_face": "(10-1)", "contact_strains_percent": [0.8, -1.1], "area_angstrom2": 96.5, "formula": "As54Ga48Ni30Sn42", "electron_barrier_eV": 0.58, "hole_barrier_eV": 0.64, "interface_energy_J_per_m2": 0.86, "rough_electron_barriers_at_the_semiconductors_upper_and_lower_faces_from_the_field_in_its_middle_eV": [0.45, 0.71], "k_mesh": [4, 2, 1], "largest_force_eV_per_angstrom": 0.047, "relaxation_settled": true, "thickest_mixed_layer_angstrom": 0.0, "contact_atoms": 72, "contact_atoms_over_3.6_angstrom_from_the_semiconductors": 50, "structure_from_the_learned_potential": {"lattice_angstrom": [[8.019, 0.0, 0.0], [0.0, 12.029, 0.0], [1.992, -3.056, 38.264]], "species": ["Ni", "Ni", "Ni", "Ni", "Sn", "Sn", "Sn", "Sn", "Sn", "Sn", "Sn", "Sn", "Ni", "Ni", "Ni", "Ni", "Ni", "Ni", "Sn", "Sn", "As", "As", "As", "As", "As", "As", "Ga", "Ga", "Ga", "Ga", "Ga", "Ga", "As", "As", "As", "As", "As", "As", "Ga", "Ga", "Ga", "Ga", "Ga", "Ga", "As", "As", "As", "As", "As", "As", "Ga", "Ga", "Ga", "Ga", "Ga", "Ga", "As", "As", "As", "As", "As", "As", "Ga", "Ga", "Ga", "Ga", "Ga", "Ga", "As", "As", "As", "As", "As", "As", "Ga", "Ga", "Ga", "Ga", "Ga", "Ga", "As", "As", "As", "As", "As", "As", "Ga", "Ga", "Ga", "Ga", "Ga", "Ga", "As", "As", "As", "As", "As", "As", "Ga", "Ga", "Ga", "Ga", "Ga", "Ga", "As", "As", "As", "As", "As", "As", "Ga", "Ga", "Ga", "Ga", "Ga", "Ga", "As", "As", "As", "As", "As", "As", "Sn", "Sn", "Sn", "Sn", "Sn", "Sn", "Sn", "Sn", "Ni", "Ni", "Ni", "Ni", "Ni", "Ni", "Sn", "Sn", "Sn", "Sn", "Sn", "Sn", "Sn", "Sn", "Ni", "Ni", "Ni", "Ni", "Ni", "Ni", "Sn", "Sn", "Sn", "Sn", "Sn", "Sn", "Sn", "Sn", "Ni", "Ni", "Ni", "Ni", "Ni", "Ni", "Sn", "Sn", "Sn", "Sn", "Sn", "Sn", "Sn", "Sn", "Ni", "Ni"], "cartesian_positions_angstrom": [[6.022, 6.034, -15.63], [2.012, 6.034, -15.63], [6.019, 8.745, -15.034], [2.01, 8.745, -15.034], [0.008, 2.118, -14.938], [4.018, 2.117, -14.937], [4.016, 7.054, -14.35], [0.006, 7.054, -14.35], [6.02, 11.431, -14.214], [2.01, 11.431, -14.214], [6.021, 4.241, -13.916], [2.011, 4.241, -13.916], [0.006, 9.788, -13.643], [4.016, 9.788, -13.642], [0.007, 0.478, -12.923], [4.017, 0.478, -12.922], [0.009, 3.378, -12.689], [4.019, 3.378, -12.689], [2.011, 8.529, -12.428], [6.021, 8.529, -12.428], [0.004, 5.523, -11.734], [4.014, 5.522, -11.734], [4.011, 10.716, -11.457], [0.001, 10.715, -11.458], [8.013, 1.842, -11.078], [4.003, 1.842, -11.078], [2.008, 5.954, -10.248], [6.018, 5.954, -10.248], [6.016, 10.203, -9.948], [2.006, 10.203, -9.948], [6.009, 1.955, -9.696], [1.999, 1.955, -9.696], [2.01, 8.009, -8.728], [6.02, 8.009, -8.728], [6.017, 4.087, -8.539], [2.007, 4.087, -8.539], [6.016, 12.006, -8.312], [2.006, 12.006, -8.312], [0.004, 7.994, -7.221], [4.014, 7.994, -7.221], [0.002, 4.049, -7.115], [4.012, 4.049, -7.115], [4.011, 12.003, -6.942], [0.001, 12.003, -6.942], [4.01, 2.043, -5.656], [4.01, 6.04, -5.699], [4.01, 9.946, -5.67], [8.02, 2.043, -5.656], [8.02, 6.04, -5.699], [8.02, 9.946, -5.67], [6.015, 10.024, -4.253], [6.015, 2.005, -4.253], [6.015, 6.015, -4.253], [2.005, 10.024, -4.253], [2.005, 2.005, -4.253], [2.005, 6.015, -4.253], [6.015, 0.0, -2.835], [6.015, 4.01, -2.835], [6.015, 8.019, -2.835], [2.005, 12.029, -2.835], [2.005, 4.01, -2.835], [2.005, 8.019, -2.835], [0.0, 8.019, -1.418], [0.0, 0.0, -1.418], [0.0, 4.01, -1.418], [4.01, 8.019, -1.418], [4.01, 0.0, -1.418], [4.01, 4.01, -1.418], [0.0, 10.024, 0.0], [0.0, 2.005, 0.0], [0.0, 6.015, 0.0], [4.01, 10.024, 0.0], [4.01, 2.005, 0.0], [4.01, 6.015, 0.0], [2.005, 6.015, 1.418], [2.005, 10.024, 1.418], [2.005, 2.005, 1.418], [6.015, 6.015, 1.418], [6.015, 10.024, 1.418], [6.015, 2.005, 1.418], [2.005, 8.019, 2.835], [2.005, 12.029, 2.835], [2.005, 4.01, 2.835], [6.015, 8.019, 2.835], [6.015, 12.029, 2.835], [6.015, 4.01, 2.835], [4.01, 4.01, 4.253], [4.01, 8.019, 4.253], [4.01, 0.0, 4.253], [8.019, 4.01, 4.253], [8.019, 8.019, 4.253], [8.019, 0.0, 4.253], [4.023, 6.007, 5.66], [4.033, 10.047, 5.684], [4.033, 1.988, 5.692], [8.004, 6.007, 5.659], [7.993, 10.048, 5.684], [7.994, 1.988, 5.692], [2.003, 5.997, 7.027], [2.003, 10.123, 7.038], [2.003, 1.944, 7.054], [6.014, 5.991, 7.094], [6.012, 10.041, 7.16], [6.013, 2.015, 7.175], [2.003, 8.084, 8.325], [2.002, 3.949, 8.403], [6.013, 7.974, 8.542], [6.013, 4.047, 8.615], [6.011, 12.036, 8.661], [2.001, 0.012, 8.625], [0.092, 8.02, 9.808], [3.914, 8.018, 9.808], [3.913, 3.947, 9.92], [0.092, 3.945, 9.922], [3.994, 0.052, 10.097], [8.026, 0.051, 10.098], [0.739, 6.031, 11.117], [3.263, 6.029, 11.118], [3.983, 9.9, 11.39], [0.014, 9.9, 11.391], [0.017, 2.096, 11.534], [3.982, 2.097, 11.533], [6.007, 9.284, 13.055], [1.999, 9.28, 13.111], [6.009, 2.496, 13.32], [1.999, 2.455, 13.386], [0.032, 6.203, 13.696], [3.962, 6.204, 13.698], [8.013, 11.59, 14.246], [3.997, 11.59, 14.246], [6.006, 4.798, 14.439], [1.996, 4.762, 14.535], [6.007, 7.45, 14.737], [1.996, 7.465, 14.832], [6.007, 10.264, 15.44], [1.998, 10.269, 15.476], [7.989, 3.732, 15.716], [4.024, 3.732, 15.716], [8.0, 8.642, 16.041], [4.014, 8.642, 16.042], [6.007, 0.878, 16.235], [1.997, 0.866, 16.255], [6.006, 5.853, 16.798], [1.996, 5.844, 16.835], [8.005, 11.251, 16.883], [4.011, 11.251, 16.883], [8.009, 1.967, 17.468], [4.007, 1.967, 17.468], [8.009, 4.728, 18.164], [4.008, 4.728, 18.164], [1.999, 10.178, 18.189], [6.009, 10.178, 18.188], [6.009, 3.095, 18.72], [1.999, 3.095, 18.718], [8.008, 7.397, 18.802], [4.008, 7.397, 18.802], [4.005, 0.235, 19.298], [8.012, 0.235, 19.298], [6.009, 5.788, 19.448], [2.0, 5.786, 19.456], [6.008, 8.479, 20.046], [1.998, 8.474, 20.039], [6.009, 11.174, 20.666], [2.0, 11.176, 20.661], [8.014, 4.701, 20.796], [4.005, 4.701, 20.796], [4.003, 9.563, 21.273], [8.015, 9.563, 21.273], [6.009, 1.829, 21.403], [1.999, 1.83, 21.402], [1.998, 6.79, 21.923], [6.008, 6.79, 21.922], [4.004, 0.185, 21.92], [8.015, 0.185, 21.92]]}, "structure_relaxed_in_r2scan": {"lattice_angstrom": [[8.019, 0.0, 0.0], [0.0, 12.029, 0.0], [1.992, -3.1, 38.294]], "species": ["Ni", "Ni", "Ni", "Ni", "Sn", "Sn", "Sn", "Sn", "Sn", "Sn", "Sn", "Sn", "Ni", "Ni", "Ni", "Ni", "Ni", "Ni", "Sn", "Sn", "As", "As", "As", "As", "As", "As", "Ga", "Ga", "Ga", "Ga", "Ga", "Ga", "As", "As", "As", "As", "As", "As", "Ga", "Ga", "Ga", "Ga", "Ga", "Ga", "As", "As", "As", "As", "As", "As", "Ga", "Ga", "Ga", "Ga", "Ga", "Ga", "As", "As", "As", "As", "As", "As", "Ga", "Ga", "Ga", "Ga", "Ga", "Ga", "As", "As", "As", "As", "As", "As", "Ga", "Ga", "Ga", "Ga", "Ga", "Ga", "As", "As", "As", "As", "As", "As", "Ga", "Ga", "Ga", "Ga", "Ga", "Ga", "As", "As", "As", "As", "As", "As", "Ga", "Ga", "Ga", "Ga", "Ga", "Ga", "As", "As", "As", "As", "As", "As", "Ga", "Ga", "Ga", "Ga", "Ga", "Ga", "As", "As", "As", "As", "As", "As", "Sn", "Sn", "Sn", "Sn", "Sn", "Sn", "Sn", "Sn", "Ni", "Ni", "Ni", "Ni", "Ni", "Ni", "Sn", "Sn", "Sn", "Sn", "Sn", "Sn", "Sn", "Sn", "Ni", "Ni", "Ni", "Ni", "Ni", "Ni", "Sn", "Sn", "Sn", "Sn", "Sn", "Sn", "Sn", "Sn", "Ni", "Ni", "Ni", "Ni", "Ni", "Ni", "Sn", "Sn", "Sn", "Sn", "Sn", "Sn", "Sn", "Sn", "Ni", "Ni"], "cartesian_positions_angstrom": [[6.018, 6.066, -15.643], [2.011, 6.066, -15.643], [6.02, 8.772, -15.06], [2.01, 8.772, -15.06], [0.005, 2.183, -14.949], [4.015, 2.183, -14.946], [4.015, 7.078, -14.342], [0.005, 7.079, -14.344], [6.019, 11.448, -14.2], [2.01, 11.448, -14.2], [6.019, 4.254, -13.926], [2.011, 4.254, -13.926], [0.005, 9.798, -13.653], [4.015, 9.793, -13.65], [0.004, 0.485, -12.921], [4.014, 0.484, -12.92], [0.005, 3.4, -12.689], [4.014, 3.402, -12.686], [2.009, 8.521, -12.433], [6.021, 8.521, -12.433], [0.004, 5.527, -11.714], [4.013, 5.529, -11.711], [4.013, 10.718, -11.461], [0.003, 10.719, -11.461], [8.02, 1.864, -11.07], [4.01, 1.865, -11.069], [2.008, 5.906, -10.219], [6.018, 5.906, -10.219], [6.017, 10.193, -9.951], [2.007, 10.193, -9.951], [6.015, 1.939, -9.717], [2.005, 1.939, -9.716], [2.007, 7.997, -8.719], [6.017, 7.997, -8.719], [6.017, 4.064, -8.515], [2.006, 4.064, -8.515], [6.016, 11.998, -8.316], [2.006, 11.998, -8.316], [0.002, 8.001, -7.222], [4.012, 8.0, -7.223], [0.001, 4.042, -7.102], [4.011, 4.042, -7.103], [4.011, 11.992, -6.952], [0.001, 11.991, -6.952], [4.01, 2.035, -5.655], [4.01, 6.043, -5.693], [4.01, 9.945, -5.66], [8.02, 2.035, -5.655], [8.02, 6.043, -5.693], [8.02, 9.945, -5.66], [6.015, 10.024, -4.253], [6.015, 2.005, -4.253], [6.015, 6.015, -4.253], [2.005, 10.024, -4.253], [2.005, 2.005, -4.253], [2.005, 6.015, -4.253], [6.015, 0.0, -2.835], [6.015, 4.01, -2.835], [6.015, 8.019, -2.835], [2.005, 12.029, -2.835], [2.005, 4.01, -2.835], [2.005, 8.019, -2.835], [0.0, 8.019, -1.418], [0.0, 0.0, -1.418], [0.0, 4.01, -1.418], [4.01, 8.019, -1.418], [4.01, 0.0, -1.418], [4.01, 4.01, -1.418], [0.0, 10.024, 0.0], [0.0, 2.005, 0.0], [0.0, 6.015, 0.0], [4.01, 10.024, 0.0], [4.01, 2.005, 0.0], [4.01, 6.015, 0.0], [2.005, 6.015, 1.418], [2.005, 10.024, 1.418], [2.005, 2.005, 1.418], [6.015, 6.015, 1.418], [6.015, 10.024, 1.418], [6.015, 2.005, 1.418], [2.005, 8.019, 2.835], [2.005, 12.029, 2.835], [2.005, 4.01, 2.835], [6.015, 8.019, 2.835], [6.015, 12.029, 2.835], [6.015, 4.01, 2.835], [4.01, 4.01, 4.253], [4.01, 8.019, 4.253], [4.01, 0.0, 4.253], [8.019, 4.01, 4.253], [8.019, 8.019, 4.253], [8.019, 0.0, 4.253], [4.022, 6.007, 5.657], [4.036, 10.047, 5.678], [4.034, 1.989, 5.69], [8.005, 6.007, 5.657], [7.991, 10.047, 5.679], [7.993, 1.989, 5.69], [2.003, 5.99, 7.032], [2.003, 10.129, 7.035], [2.003, 1.934, 7.06], [6.013, 5.986, 7.09], [6.013, 10.04, 7.162], [6.013, 2.006, 7.181], [2.002, 8.086, 8.304], [2.002, 3.943, 8.396], [6.012, 7.968, 8.528], [6.012, 4.047, 8.603], [6.012, 12.029, 8.652], [2.002, 0.006, 8.618], [0.098, 8.014, 9.797], [3.906, 8.014, 9.798], [3.913, 3.951, 9.921], [0.092, 3.951, 9.921], [3.997, 0.04, 10.108], [8.025, 0.04, 10.109], [0.749, 6.035, 11.108], [3.253, 6.035, 11.108], [3.982, 9.891, 11.376], [0.017, 9.89, 11.376], [0.019, 2.087, 11.517], [3.981, 2.086, 11.517], [6.009, 9.26, 13.043], [1.999, 9.26, 13.105], [6.009, 2.532, 13.297], [2.0, 2.471, 13.376], [0.036, 6.201, 13.698], [3.959, 6.201, 13.7], [8.02, 11.585, 14.249], [3.995, 11.585, 14.249], [6.008, 4.816, 14.436], [1.998, 4.763, 14.546], [6.008, 7.444, 14.753], [1.998, 7.458, 14.847], [6.007, 10.248, 15.445], [1.998, 10.258, 15.486], [7.987, 3.749, 15.72], [4.029, 3.749, 15.72], [8.001, 8.647, 16.024], [4.014, 8.647, 16.024], [6.007, 0.912, 16.155], [1.998, 0.896, 16.193], [6.007, 5.827, 16.791], [1.998, 5.82, 16.829], [8.001, 11.301, 16.883], [4.014, 11.301, 16.883], [8.004, 1.962, 17.473], [4.01, 1.962, 17.473], [8.006, 4.703, 18.198], [4.008, 4.703, 18.197], [1.998, 10.197, 18.2], [6.007, 10.198, 18.203], [6.007, 3.108, 18.76], [1.997, 3.109, 18.755], [8.007, 7.415, 18.775], [4.008, 7.415, 18.775], [4.005, 0.22, 19.307], [8.01, 0.22, 19.307], [6.007, 5.83, 19.427], [1.998, 5.828, 19.438], [6.007, 8.478, 20.058], [1.998, 8.475, 20.048], [6.007, 11.13, 20.707], [1.998, 11.133, 20.699], [8.015, 4.692, 20.805], [4.0, 4.692, 20.805], [4.0, 9.542, 21.317], [8.014, 9.542, 21.317], [6.007, 1.812, 21.401], [1.998, 1.818, 21.397], [1.997, 6.77, 21.932], [6.007, 6.766, 21.932], [4.0, 0.207, 21.904], [8.014, 0.207, 21.904]]}}, {"contact_face": "(111)", "contact_strains_percent": [-1.2, -3.9], "area_angstrom2": 80.4, "formula": "As45Ga42Ni26Sn32", "electron_barrier_eV": 0.71, "hole_barrier_eV": 0.52, "interface_energy_J_per_m2": 0.88, "rough_electron_barriers_at_the_semiconductors_upper_and_lower_faces_from_the_field_in_its_middle_eV": [0.64, 0.78], "k_mesh": [4, 4, 1], "largest_force_eV_per_angstrom": 0.049, "relaxation_settled": true, "thickest_mixed_layer_angstrom": 0.0, "contact_atoms": 58, "contact_atoms_over_3.6_angstrom_from_the_semiconductors": 36, "structure_from_the_learned_potential": {"lattice_angstrom": [[4.01, 8.019, 0.0], [-8.019, 4.01, 0.0], [-0.306, -4.333, 37.301]], "species": ["Ni", "Ni", "Sn", "Sn", "Ni", "Sn", "Sn", "Sn", "Sn", "Ni", "Sn", "Sn", "Ni", "Ni", "Ga", "As", "As", "As", "As", "As", "Ga", "Ga", "Ga", "Ga", "Ga", "As", "As", "As", "As", "As", "Ga", "Ga", "Ga", "Ga", "Ga", "As", "As", "As", "As", "As", "Ga", "Ga", "Ga", "Ga", "Ga", "As", "As", "As", "As", "As", "Ga", "Ga", "Ga", "Ga", "Ga", "As", "As", "As", "As", "As", "Ga", "Ga", "Ga", "Ga", "Ga", "As", "As", "As", "As", "As", "Ga", "Ga", "Ga", "Ga", "Ga", "As", "As", "As", "As", "As", "Ga", "Ga", "Ga", "Ga", "Ga", "As", "As", "As", "As", "As", "Ga", "Ga", "Ga", "Ga", "Ga", "As", "As", "As", "As", "As", "Ga", "Ni", "Ni", "Ni", "Ni", "Ni", "Sn", "Sn", "Sn", "Sn", "Ni", "Sn", "Sn", "Sn", "Sn", "Ni", "Ni", "Ni", "Ni", "Sn", "Sn", "Sn", "Sn", "Ni", "Ni", "Sn", "Sn", "Sn", "Sn", "Ni", "Ni", "Ni", "Ni", "Sn", "Sn", "Sn", "Sn", "Ni", "Ni", "Sn", "Sn", "Sn", "Sn", "Ni", "Ni"], "cartesian_positions_angstrom": [[-0.025, 7.81, -15.444], [-6.189, 5.962, -15.445], [-3.847, 2.2, -14.556], [2.095, 4.334, -14.489], [-2.241, 4.067, -14.247], [-3.971, 5.873, -14.261], [-2.194, 8.342, -14.144], [2.19, 7.721, -13.956], [-0.364, 2.42, -13.984], [-4.038, 10.039, -13.872], [-0.369, 5.651, -13.762], [-6.381, 3.911, -13.55], [0.012, 8.192, -12.87], [-4.132, 7.839, -12.676], [-3.489, 3.967, -12.224], [-4.036, 9.789, -11.492], [0.073, 1.537, -11.479], [-0.05, 6.461, -11.278], [0.021, 9.817, -11.254], [-4.006, 6.155, -11.187], [2.019, 6.034, -10.021], [-1.885, 1.886, -9.973], [-2.066, 10.013, -9.956], [-6.108, 6.038, -9.945], [-1.975, 6.095, -9.824], [-1.96, 3.969, -8.581], [1.964, 4.043, -8.552], [-6.029, 4.007, -8.542], [2.047, 7.969, -8.486], [-2.022, 8.078, -8.432], [-3.989, 3.992, -7.151], [-0.01, 4.018, -7.096], [-4.056, 8.02, -7.084], [0.022, 8.033, -7.075], [-7.994, 3.993, -7.07], [-3.998, 2.019, -5.674], [-4.014, 5.994, -5.695], [-4.015, 10.014, -5.655], [0.005, 2.007, -5.674], [-0.003, 6.016, -5.669], [2.005, 6.015, -4.253], [-2.005, 2.005, -4.253], [-2.005, 6.015, -4.253], [-2.005, 10.024, -4.253], [-6.015, 6.015, -4.253], [2.005, 8.019, -2.835], [-2.005, 4.01, -2.835], [-2.005, 8.019, -2.835], [-6.015, 4.01, -2.835], [2.005, 4.01, -2.835], [-4.01, 8.019, -1.418], [4.01, 8.019, -1.418], [0.0, 4.01, -1.418], [0.0, 8.019, -1.418], [-4.01, 4.01, -1.418], [-4.01, 10.024, 0.0], [0.0, 2.005, 0.0], [0.0, 6.015, 0.0], [-4.01, 2.005, 0.0], [-4.01, 6.015, 0.0], [-2.005, 6.015, 1.418], [-2.005, 10.024, 1.418], [-6.015, 6.015, 1.418], [2.005, 6.015, 1.418], [-2.005, 2.005, 1.418], [-2.005, 8.019, 2.835], [-6.015, 4.01, 2.835], [2.005, 4.01, 2.835], [2.005, 8.019, 2.835], [-2.005, 4.01, 2.835], [0.0, 4.01, 4.253], [0.0, 8.019, 4.253], [-4.01, 4.01, 4.253], [-4.01, 8.019, 4.253], [0.0, 0.0, 4.253], [0.002, 6.011, 5.682], [-3.998, 2.003, 5.657], [-4.015, 6.018, 5.674], [-4.017, 10.028, 5.686], [-0.008, 1.999, 5.679], [-1.984, 10.035, 7.066], [-2.013, 5.994, 7.091], [-6.019, 6.021, 7.094], [-2.016, 1.985, 7.1], [1.998, 6.026, 7.122], [-1.93, 8.025, 8.483], [-6.0, 4.002, 8.507], [-2.06, 3.983, 8.514], [1.96, 4.005, 8.524], [1.995, 8.037, 8.574], [-3.958, 8.171, 9.792], [-7.978, 4.022, 9.935], [-0.104, 4.059, 9.95], [-4.04, 3.99, 9.968], [0.002, 7.986, 10.03], [-3.709, 6.064, 11.292], [0.173, 2.04, 11.324], [-4.111, 10.05, 11.358], [-0.069, 5.98, 11.479], [-0.271, 9.986, 11.519], [-5.818, 7.351, 12.073], [-4.029, 4.073, 12.578], [1.98, 5.734, 12.638], [-2.246, 10.0, 12.671], [-2.003, 5.74, 12.883], [0.011, 9.853, 13.906], [-1.692, 7.971, 13.91], [0.132, 2.114, 14.018], [1.809, 8.057, 13.948], [-4.195, 6.149, 14.289], [-5.993, 7.816, 14.397], [0.2, 5.49, 14.412], [-5.79, 3.651, 14.424], [-4.194, 9.663, 14.489], [-2.255, 3.6, 14.491], [3.956, 8.03, 15.529], [-2.016, 5.963, 15.612], [-0.093, 7.665, 15.88], [-6.12, 5.664, 15.978], [-5.908, 8.079, 16.956], [-3.92, 2.068, 16.686], [-2.356, 8.11, 17.155], [-0.339, 2.101, 17.204], [-2.143, 3.792, 17.188], [-4.124, 9.843, 17.167], [-3.892, 5.521, 17.392], [2.079, 7.539, 17.208], [-0.336, 5.527, 17.621], [-6.336, 3.543, 17.589], [-6.135, 5.964, 18.595], [-0.168, 7.955, 18.514], [-2.263, 1.609, 18.807], [-4.222, 7.625, 18.961], [-4.08, 10.057, 19.811], [-2.07, 4.004, 19.852], [-0.509, 10.065, 20.022], [1.562, 4.04, 20.217], [-0.267, 5.746, 20.191], [-6.264, 3.776, 20.199], [-2.037, 7.493, 20.35], [-0.038, 1.46, 20.238], [1.529, 7.52, 20.47], [-4.46, 5.504, 20.71], [-4.276, 7.912, 21.669], [-2.282, 1.9, 21.462]]}, "structure_relaxed_in_r2scan": {"lattice_angstrom": [[4.01, 8.019, 0.0], [-8.019, 4.01, 0.0], [-0.327, -4.292, 37.287]], "species": ["Ni", "Ni", "Sn", "Sn", "Ni", "Sn", "Sn", "Sn", "Sn", "Ni", "Sn", "Sn", "Ni", "Ni", "Ga", "As", "As", "As", "As", "As", "Ga", "Ga", "Ga", "Ga", "Ga", "As", "As", "As", "As", "As", "Ga", "Ga", "Ga", "Ga", "Ga", "As", "As", "As", "As", "As", "Ga", "Ga", "Ga", "Ga", "Ga", "As", "As", "As", "As", "As", "Ga", "Ga", "Ga", "Ga", "Ga", "As", "As", "As", "As", "As", "Ga", "Ga", "Ga", "Ga", "Ga", "As", "As", "As", "As", "As", "Ga", "Ga", "Ga", "Ga", "Ga", "As", "As", "As", "As", "As", "Ga", "Ga", "Ga", "Ga", "Ga", "As", "As", "As", "As", "As", "Ga", "Ga", "Ga", "Ga", "Ga", "As", "As", "As", "As", "As", "Ga", "Ni", "Ni", "Ni", "Ni", "Ni", "Sn", "Sn", "Sn", "Sn", "Ni", "Sn", "Sn", "Sn", "Sn", "Ni", "Ni", "Ni", "Ni", "Sn", "Sn", "Sn", "Sn", "Ni", "Ni", "Sn", "Sn", "Sn", "Sn", "Ni", "Ni", "Ni", "Ni", "Sn", "Sn", "Sn", "Sn", "Ni", "Ni", "Sn", "Sn", "Sn", "Sn", "Ni", "Ni"], "cartesian_positions_angstrom": [[-0.045, 7.794, -15.462], [-6.206, 5.979, -15.453], [-3.778, 2.15, -14.535], [2.093, 4.35, -14.489], [-2.262, 4.068, -14.258], [-3.99, 5.882, -14.262], [-2.18, 8.315, -14.101], [2.206, 7.71, -13.893], [-0.365, 2.414, -14.018], [-4.012, 10.013, -13.88], [-0.368, 5.642, -13.74], [-6.416, 3.933, -13.441], [0.016, 8.227, -12.84], [-4.137, 7.836, -12.652], [-3.528, 3.987, -12.23], [-4.023, 9.804, -11.486], [0.088, 1.582, -11.491], [-0.05, 6.456, -11.269], [0.025, 9.863, -11.231], [-3.996, 6.144, -11.158], [2.035, 6.038, -10.028], [-1.886, 1.871, -9.97], [-2.067, 10.009, -9.95], [-6.088, 6.05, -9.933], [-1.973, 6.089, -9.817], [-1.959, 3.963, -8.574], [1.968, 4.052, -8.541], [-6.03, 4.011, -8.533], [2.045, 7.966, -8.476], [-2.023, 8.076, -8.421], [-3.99, 3.994, -7.148], [-0.009, 4.019, -7.093], [-4.057, 8.018, -7.078], [0.021, 8.034, -7.07], [-7.991, 3.993, -7.064], [-4.001, 2.022, -5.672], [-4.014, 5.994, -5.69], [-4.013, 10.015, -5.651], [0.004, 2.009, -5.672], [-0.003, 6.017, -5.667], [2.005, 6.015, -4.253], [-2.005, 2.005, -4.253], [-2.005, 6.015, -4.253], [-2.005, 10.024, -4.253], [-6.015, 6.015, -4.253], [2.005, 8.019, -2.835], [-2.005, 4.01, -2.835], [-2.005, 8.019, -2.835], [-6.015, 4.01, -2.835], [2.005, 4.01, -2.835], [-4.01, 8.019, -1.418], [4.01, 8.019, -1.418], [0.0, 4.01, -1.418], [0.0, 8.019, -1.418], [-4.01, 4.01, -1.418], [-4.01, 10.024, 0.0], [0.0, 2.005, 0.0], [0.0, 6.015, 0.0], [-4.01, 2.005, 0.0], [-4.01, 6.015, 0.0], [-2.005, 6.015, 1.418], [-2.005, 10.024, 1.418], [-6.015, 6.015, 1.418], [2.005, 6.015, 1.418], [-2.005, 2.005, 1.418], [-2.005, 8.019, 2.835], [-6.015, 4.01, 2.835], [2.005, 4.01, 2.835], [2.005, 8.019, 2.835], [-2.005, 4.01, 2.835], [0.0, 4.01, 4.253], [0.0, 8.019, 4.253], [-4.01, 4.01, 4.253], [-4.01, 8.019, 4.253], [0.0, 0.0, 4.253], [0.001, 6.01, 5.679], [-3.995, 2.005, 5.652], [-4.014, 6.018, 5.676], [-4.016, 10.026, 5.682], [-0.008, 1.999, 5.679], [-1.98, 10.028, 7.058], [-2.01, 5.991, 7.093], [-6.02, 6.019, 7.095], [-2.015, 1.98, 7.099], [1.998, 6.023, 7.118], [-1.915, 8.024, 8.471], [-6.009, 3.993, 8.495], [-2.068, 3.977, 8.516], [1.955, 4.005, 8.527], [1.996, 8.031, 8.564], [-3.946, 8.168, 9.779], [-7.984, 3.983, 9.927], [-0.112, 4.042, 9.964], [-4.058, 3.99, 9.971], [0.012, 7.974, 10.038], [-3.72, 6.068, 11.265], [0.204, 2.009, 11.311], [-4.118, 10.029, 11.336], [-0.066, 5.968, 11.478], [-0.234, 9.966, 11.529], [-5.794, 7.307, 12.08], [-4.013, 4.065, 12.56], [1.98, 5.702, 12.631], [-2.249, 9.988, 12.628], [-2.001, 5.749, 12.852], [-0.013, 9.853, 13.917], [-1.723, 7.975, 13.905], [0.09, 2.107, 13.994], [1.805, 8.05, 13.943], [-4.171, 6.158, 14.289], [-6.006, 7.8, 14.396], [0.201, 5.492, 14.403], [-5.815, 3.663, 14.356], [-4.203, 9.638, 14.493], [-2.268, 3.601, 14.488], [3.971, 8.017, 15.519], [-1.99, 5.941, 15.621], [-0.107, 7.698, 15.864], [-6.138, 5.679, 15.922], [-5.93, 8.081, 16.967], [-3.927, 2.076, 16.684], [-2.363, 8.099, 17.155], [-0.327, 2.094, 17.21], [-2.137, 3.79, 17.19], [-4.134, 9.842, 17.151], [-3.898, 5.524, 17.374], [2.072, 7.557, 17.191], [-0.331, 5.533, 17.636], [-6.319, 3.528, 17.56], [-6.116, 5.942, 18.593], [-0.17, 7.94, 18.527], [-2.279, 1.64, 18.795], [-4.235, 7.644, 18.964], [-4.101, 10.069, 19.778], [-2.101, 4.032, 19.851], [-0.51, 10.071, 20.011], [1.562, 4.039, 20.235], [-0.271, 5.776, 20.21], [-6.268, 3.784, 20.183], [-2.042, 7.518, 20.376], [-0.038, 1.478, 20.227], [1.55, 7.532, 20.453], [-4.457, 5.51, 20.706], [-4.267, 7.908, 21.69], [-2.276, 1.899, 21.476]]}}, {"contact_face": "(001)", "contact_strains_percent": [4.2, 4.1], "area_angstrom2": 80.4, "formula": "As40Ga41Ni26Sn36", "electron_barrier_eV": 0.71, "hole_barrier_eV": 0.52, "interface_energy_J_per_m2": 0.82, "k_mesh": [4, 4, 1], "largest_force_eV_per_angstrom": 0.051, "relaxation_settled": true, "thickest_mixed_layer_angstrom": 0.0, "contact_atoms": 62, "contact_atoms_over_3.6_angstrom_from_the_semiconductors": 44, "structure_from_the_learned_potential": {"lattice_angstrom": [[4.01, 8.019, 0.0], [-8.019, 4.01, 0.0], [2.391, 2.809, 38.206]], "species": ["Sn", "Sn", "Sn", "Sn", "Sn", "Sn", "Ni", "Ni", "Ni", "Sn", "Sn", "Sn", "Sn", "Ni", "Ni", "Sn", "Sn", "Ga", "As", "As", "As", "As", "As", "Ga", "Ga", "Ga", "Ga", "Ga", "As", "As", "As", "As", "As", "Ga", "Ga", "Ga", "Ga", "Ga", "As", "As", "As", "As", "As", "Ga", "Ga", "Ga", "Ga", "Ga", "As", "As", "As", "As", "As", "Ga", "Ga", "Ga", "Ga", "Ga", "As", "As", "As", "As", "As", "Ga", "Ga", "Ga", "Ga", "Ga", "As", "As", "As", "As", "As", "Ga", "Ga", "Ga", "Ga", "Ga", "As", "As", "As", "As", "As", "Ga", "Ga", "Ga", "Ga", "Ga", "As", "As", "As", "As", "As", "Ga", "Ga", "Ga", "Ga", "Ga", "Ni", "Ni", "Sn", "Sn", "Ni", "Sn", "Sn", "Sn", "Sn", "Ni", "Ni", "Ni", "Sn", "Sn", "Sn", "Sn", "Sn", "Sn", "Ni", "Ni", "Ni", "Ni", "Ni", "Ni", "Sn", "Sn", "Sn", "Sn", "Sn", "Sn", "Ni", "Ni", "Ni", "Sn", "Sn", "Sn", "Sn", "Sn", "Sn", "Ni", "Ni", "Ni", "Ni", "Ni", "Ni"], "cartesian_positions_angstrom": [[-0.376, 1.116, -16.518], [-0.385, 7.817, -16.472], [-4.352, 6.472, -16.408], [0.672, 4.655, -15.982], [-3.29, 9.954, -15.958], [-3.436, 3.251, -15.778], [-6.548, 6.419, -14.974], [1.469, 8.949, -14.912], [-2.53, 7.716, -14.819], [2.184, 6.672, -14.11], [-1.828, 5.34, -14.065], [-6.118, 4.063, -14.069], [-0.671, 2.23, -13.567], [-3.486, 9.867, -13.447], [0.611, 4.548, -13.448], [-4.816, 7.648, -13.408], [-0.543, 8.431, -13.247], [-3.874, 4.144, -12.631], [0.077, 6.068, -11.686], [-3.926, 10.616, -11.31], [-4.081, 6.14, -11.281], [-3.954, 2.117, -11.278], [0.012, 1.159, -11.191], [-1.898, 6.037, -10.092], [1.975, 6.104, -10.043], [-1.968, 1.839, -9.85], [-6.027, 5.92, -9.856], [-1.956, 10.155, -9.855], [-1.959, 4.002, -8.625], [1.964, 4.042, -8.632], [-1.988, 8.027, -8.597], [1.946, 7.937, -8.399], [-5.977, 4.024, -8.345], [-4.027, 8.009, -7.188], [0.003, 4.031, -7.14], [-3.914, 4.019, -7.07], [-0.067, 8.013, -7.049], [3.99, 8.003, -7.018], [-4.001, 2.008, -5.661], [-3.994, 6.038, -5.69], [-4.012, 9.977, -5.676], [-0.004, 2.032, -5.678], [-0.015, 5.999, -5.664], [2.005, 6.015, -4.253], [-2.005, 2.005, -4.253], [-2.005, 6.015, -4.253], [-2.005, 10.024, -4.253], [-6.015, 6.015, -4.253], [2.005, 8.019, -2.835], [-2.005, 4.01, -2.835], [-2.005, 8.019, -2.835], [-6.015, 4.01, -2.835], [2.005, 4.01, -2.835], [-4.01, 8.019, -1.418], [4.01, 8.019, -1.418], [0.0, 4.01, -1.418], [0.0, 8.019, -1.418], [-4.01, 4.01, -1.418], [-4.01, 10.024, 0.0], [0.0, 2.005, 0.0], [0.0, 6.015, 0.0], [-4.01, 2.005, 0.0], [-4.01, 6.015, 0.0], [-2.005, 6.015, 1.418], [-2.005, 10.024, 1.418], [-6.015, 6.015, 1.418], [2.005, 6.015, 1.418], [-2.005, 2.005, 1.418], [-2.005, 8.019, 2.835], [-6.015, 4.01, 2.835], [2.005, 4.01, 2.835], [2.005, 8.019, 2.835], [-2.005, 4.01, 2.835], [0.0, 4.01, 4.253], [0.0, 8.019, 4.253], [-4.01, 4.01, 4.253], [-4.01, 8.019, 4.253], [0.0, 0.0, 4.253], [-0.034, 6.031, 5.679], [-4.005, 1.985, 5.671], [-3.995, 6.024, 5.694], [-4.033, 10.026, 5.702], [0.039, 1.998, 5.634], [-1.945, 1.966, 7.019], [-6.012, 5.985, 7.082], [-2.002, 9.976, 7.104], [1.939, 6.058, 7.116], [-2.009, 6.097, 7.149], [-1.989, 3.976, 8.398], [-6.04, 8.0, 8.495], [-6.062, 3.974, 8.518], [1.952, 8.089, 8.592], [-1.956, 8.062, 8.696], [-3.976, 3.602, 9.759], [-4.104, 11.33, 9.852], [-0.036, 4.058, 9.878], [-4.082, 8.53, 9.882], [0.064, 8.684, 10.248], [-4.339, 9.768, 11.822], [-4.236, 2.596, 11.825], [1.037, 6.595, 11.897], [-2.863, 5.074, 11.95], [-0.306, 4.361, 12.084], [-6.696, 3.808, 12.1], [-5.836, 7.451, 12.45], [-1.676, 2.062, 12.456], [-1.906, 8.681, 12.521], [2.979, 7.751, 13.421], [-5.021, 5.125, 13.447], [-1.117, 6.4, 13.499], [-4.219, 2.735, 14.358], [-4.328, 9.449, 14.39], [-0.273, 4.098, 14.524], [0.783, 7.588, 14.927], [-3.252, 6.26, 14.977], [-7.22, 4.931, 14.974], [-1.772, 8.534, 15.132], [-1.732, 1.834, 15.13], [-5.76, 7.241, 15.116], [0.138, 2.914, 16.724], [-3.891, 8.292, 16.698], [0.116, 9.608, 16.672], [-2.431, 10.606, 16.797], [-2.445, 3.899, 16.828], [1.577, 5.273, 16.84], [-1.365, 7.406, 17.438], [-1.38, 0.703, 17.423], [-5.374, 6.076, 17.428], [-0.606, 5.098, 18.347], [-4.613, 10.448, 18.361], [-4.614, 3.766, 18.346], [0.146, 2.79, 19.257], [-3.825, 8.156, 19.274], [0.153, 9.482, 19.261], [-6.782, 3.595, 19.859], [-2.767, 4.95, 19.855], [1.204, 6.28, 19.881], [-1.317, 7.26, 20.018], [2.645, 8.612, 19.974], [-5.309, 5.926, 19.988], [0.558, 1.628, 21.508], [-3.422, 6.979, 21.562], [0.523, 8.301, 21.583]]}, "structure_relaxed_in_r2scan": {"lattice_angstrom": [[4.01, 8.019, 0.0], [-8.019, 4.01, 0.0], [2.368, 2.804, 38.24]], "species": ["Sn", "Sn", "Sn", "Sn", "Sn", "Sn", "Ni", "Ni", "Ni", "Sn", "Sn", "Sn", "Sn", "Ni", "Ni", "Sn", "Sn", "Ga", "As", "As", "As", "As", "As", "Ga", "Ga", "Ga", "Ga", "Ga", "As", "As", "As", "As", "As", "Ga", "Ga", "Ga", "Ga", "Ga", "As", "As", "As", "As", "As", "Ga", "Ga", "Ga", "Ga", "Ga", "As", "As", "As", "As", "As", "Ga", "Ga", "Ga", "Ga", "Ga", "As", "As", "As", "As", "As", "Ga", "Ga", "Ga", "Ga", "Ga", "As", "As", "As", "As", "As", "Ga", "Ga", "Ga", "Ga", "Ga", "As", "As", "As", "As", "As", "Ga", "Ga", "Ga", "Ga", "Ga", "As", "As", "As", "As", "As", "Ga", "Ga", "Ga", "Ga", "Ga", "Ni", "Ni", "Sn", "Sn", "Ni", "Sn", "Sn", "Sn", "Sn", "Ni", "Ni", "Ni", "Sn", "Sn", "Sn", "Sn", "Sn", "Sn", "Ni", "Ni", "Ni", "Ni", "Ni", "Ni", "Sn", "Sn", "Sn", "Sn", "Sn", "Sn", "Ni", "Ni", "Ni", "Sn", "Sn", "Sn", "Sn", "Sn", "Sn", "Ni", "Ni", "Ni", "Ni", "Ni", "Ni"], "cartesian_positions_angstrom": [[-0.365, 1.134, -16.545], [-0.381, 7.842, -16.494], [-4.346, 6.492, -16.414], [0.662, 4.681, -15.971], [-3.255, 9.96, -15.948], [-3.44, 3.252, -15.808], [-6.533, 6.445, -14.97], [1.469, 8.979, -14.925], [-2.512, 7.729, -14.798], [2.184, 6.7, -14.146], [-1.83, 5.346, -14.066], [-6.16, 4.07, -14.072], [-0.644, 2.2, -13.56], [-3.525, 9.909, -13.438], [0.622, 4.542, -13.435], [-4.798, 7.665, -13.382], [-0.486, 8.37, -13.217], [-3.89, 4.137, -12.644], [0.081, 6.056, -11.645], [-3.943, 10.608, -11.278], [-4.085, 6.131, -11.268], [-3.969, 2.109, -11.273], [-0.018, 1.14, -11.175], [-1.899, 6.029, -10.081], [1.976, 6.104, -10.02], [-1.982, 1.845, -9.841], [-6.049, 5.921, -9.864], [-1.966, 10.145, -9.847], [-1.968, 4.0, -8.604], [1.96, 4.036, -8.616], [-1.99, 8.019, -8.582], [1.943, 7.941, -8.382], [-5.978, 4.027, -8.342], [-4.03, 8.005, -7.182], [-0.0, 4.029, -7.132], [-3.918, 4.018, -7.066], [-0.071, 8.012, -7.043], [3.99, 8.004, -7.02], [-4.003, 2.009, -5.657], [-3.996, 6.038, -5.684], [-4.012, 9.977, -5.676], [-0.003, 2.031, -5.674], [-0.016, 5.998, -5.66], [2.005, 6.015, -4.253], [-2.005, 2.005, -4.253], [-2.005, 6.015, -4.253], [-2.005, 10.024, -4.253], [-6.015, 6.015, -4.253], [2.005, 8.019, -2.835], [-2.005, 4.01, -2.835], [-2.005, 8.019, -2.835], [-6.015, 4.01, -2.835], [2.005, 4.01, -2.835], [-4.01, 8.019, -1.418], [4.01, 8.019, -1.418], [0.0, 4.01, -1.418], [0.0, 8.019, -1.418], [-4.01, 4.01, -1.418], [-4.01, 10.024, 0.0], [0.0, 2.005, 0.0], [0.0, 6.015, 0.0], [-4.01, 2.005, 0.0], [-4.01, 6.015, 0.0], [-2.005, 6.015, 1.418], [-2.005, 10.024, 1.418], [-6.015, 6.015, 1.418], [2.005, 6.015, 1.418], [-2.005, 2.005, 1.418], [-2.005, 8.019, 2.835], [-6.015, 4.01, 2.835], [2.005, 4.01, 2.835], [2.005, 8.019, 2.835], [-2.005, 4.01, 2.835], [0.0, 4.01, 4.253], [0.0, 8.019, 4.253], [-4.01, 4.01, 4.253], [-4.01, 8.019, 4.253], [0.0, 0.0, 4.253], [-0.031, 6.03, 5.673], [-4.0, 1.986, 5.663], [-3.995, 6.022, 5.69], [-4.034, 10.027, 5.699], [0.038, 2.001, 5.625], [-1.943, 1.962, 7.014], [-6.017, 5.99, 7.074], [-1.997, 9.968, 7.095], [1.94, 6.063, 7.118], [-2.005, 6.097, 7.142], [-1.985, 3.978, 8.375], [-6.035, 8.003, 8.478], [-6.058, 3.976, 8.492], [1.958, 8.095, 8.589], [-1.942, 8.055, 8.683], [-3.975, 3.608, 9.741], [-4.085, 11.312, 9.832], [-0.035, 4.077, 9.866], [-4.072, 8.523, 9.889], [0.063, 8.698, 10.244], [-4.328, 9.774, 11.818], [-4.224, 2.611, 11.81], [1.045, 6.598, 11.892], [-2.853, 5.119, 11.934], [-0.305, 4.362, 12.073], [-6.745, 3.898, 12.078], [-5.826, 7.405, 12.42], [-1.666, 2.061, 12.462], [-1.89, 8.668, 12.503], [2.971, 7.742, 13.424], [-5.007, 5.109, 13.456], [-1.104, 6.383, 13.49], [-4.209, 2.722, 14.341], [-4.322, 9.438, 14.368], [-0.247, 4.093, 14.508], [0.79, 7.575, 14.919], [-3.232, 6.228, 14.98], [-7.21, 4.905, 14.982], [-1.75, 8.494, 15.118], [-1.714, 1.807, 15.134], [-5.741, 7.216, 15.109], [0.126, 2.964, 16.731], [-3.9, 8.343, 16.696], [0.092, 9.649, 16.671], [-2.44, 10.631, 16.767], [-2.45, 3.92, 16.807], [1.565, 5.302, 16.822], [-1.364, 7.402, 17.437], [-1.393, 0.698, 17.43], [-5.378, 6.08, 17.431], [-0.602, 5.105, 18.379], [-4.617, 10.446, 18.379], [-4.612, 3.762, 18.354], [0.137, 2.777, 19.255], [-3.822, 8.154, 19.28], [0.144, 9.477, 19.274], [-6.773, 3.565, 19.896], [-2.766, 4.934, 19.874], [1.212, 6.276, 19.92], [-1.317, 7.243, 20.024], [2.646, 8.58, 19.991], [-5.306, 5.881, 20.01], [0.536, 1.665, 21.508], [-3.446, 7.013, 21.577], [0.496, 8.339, 21.612]]}}], "notes_on_the_results": {"notes": ["in cell 2 the two interfaces together are rich in the semiconductor's anions, as the search could choose among a face's endings and add atoms; a real contact with fewer to draw on could have another barrier", "the search could add or remove atoms at the chemical potentials given, as if from a reservoir, and the interface energy includes what that gained; had the two crystals been their only source, with pure elements left over, the same cells would give 1.00 J/m², or less if those elements reacted in turn", "the calculated gap is 0.2 to 0.4 eV narrower than the measured one"]}, "run_times": ["structure search with the learned potential PET-MAD, 6 runs (121 to 177 atoms): 500 to 949 s each on 16 vCPUs (AMD EPYC, Intel Xeon).", "r²SCAN relaxation in our DFT code (177 atoms): 140 s on 60 vCPUs (AMD EPYC).", "r²SCAN single point in our DFT code (177 atoms): 652 s on 60 vCPUs (AMD EPYC).", "r²SCAN relaxation in our DFT code, 3 runs (143 to 174 atoms): 170 to 327 s each on 16 vCPUs (AMD EPYC).", "r²SCAN single point in our DFT code, 3 runs (143 to 174 atoms): 117 to 315 s each on 60 vCPUs (AMD EPYC)."]}